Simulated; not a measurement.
{"formula": "AlZr3N2", "space_group": "P6_3/mmc", "property": "Raman spectrum", "method": {"name": "harmonic modes at Γ, from force constants by perturbation theory in r²SCAN", "program": "The DFT code, with our own scripts for the modes and their symmetries", "known_error": "In our tests on 8 metals, half of 23 measured Raman lines were met within 2.1%, but three were 13 to 15% off."}, "notes": ["Only a few kinds of bond are examined in naming a mode's motion, so it may also stretch others.", "The lines' areas aren't calculated.", "The k-points can move a metal's low modes far: in our tests a denser mesh raised one by half in one metal, and made a large imaginary one real in another."], "caution": "Some of these results are doubtful; see the notes after them.", "structure": {"cell": {"a": 3.227, "c": 19.819}, "sites": [["Al", "2b", 0, 0, 0.25], ["Zr", "2a", 0, 0, 0], ["Zr", "4f", "1/3", "2/3", 0.1336], ["N", "4f", "1/3", "2/3", 0.566]], "relaxed_in": "r²SCAN", "starting_structure": "a calculated one from the Open Quantum Materials Database"}, "values": {"lines_allowed_by_symmetry": 7, "strongest_line_cm-1": null, "strongest_line_percent_of_area": null, "strongest_line_efficiency_1e-9_per_cm_per_sr": null, "total_efficiency_1e-9_per_cm_per_sr": null, "lines": [{"frequency_cm-1": 91, "symmetry": "E2g", "kinetic_energy_and_motion": "Zr 81%, Al 17%"}, {"frequency_cm-1": 123, "symmetry": "E1g", "kinetic_energy_and_motion": "Zr 98%"}, {"frequency_cm-1": 184, "symmetry": "E2g", "kinetic_energy_and_motion": "Al 83%, Zr 17%"}, {"frequency_cm-1": 193, "symmetry": "A1g", "kinetic_energy_and_motion": "Zr 99%"}, {"frequency_cm-1": 489, "symmetry": "A1g", "kinetic_energy_and_motion": "N 99%; stretches Zr–N"}, {"frequency_cm-1": 490, "symmetry": "E1g", "kinetic_energy_and_motion": "N 98%; stretches Zr–N"}, {"frequency_cm-1": 491, "symmetry": "E2g", "kinetic_energy_and_motion": "N 98%; stretches Zr–N"}], "optical_modes_by_where_symmetry_allows_them": {"Raman": "2A1g + 2E1g + 3E2g", "infrared": "3A2u + 3E1u", "neither Raman nor infrared": "3B1g + 3B2u + 3E2u"}}, "ground_state": {"method": "r²SCAN", "program": "dft", "energy_above_hull_meV_per_atom": 46, "magnetic_order": "none"}, "notes_on_the_results": {"notes": ["In r²SCAN the crystal has no gap, so any laser would be in resonance.", "A separate calculation of its harmonic spectrum, by frozen waves, found no imaginary mode at its own wavevectors."]}, "run_times": {"this_property": ["r²SCAN DFPT Γ-point phonons with their ground state (12 atoms, 675 k-points): 9.7 min on 16 vCPUs (Intel Xeon)."]}}